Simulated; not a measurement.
{"formula": "Ca4GdO(BO3)3", "space_group": "Cm", "property": "surface energy and band edges", "of": {"face": "(1 1 -1)", "terminations": ["Ca, with O at 0.17 Å beneath it as cut", "Ca2O2, with O at 0.60 Å beneath it as cut"]}, "method": {"name": "r²SCAN on a slab", "program": "dft"}, "notes": ["The cut breaks 15.0 Ca–O (2.32 to 2.60 Å) and 3.0 Gd–O (2.26 to 2.35 Å) bonds per nm², for the two new faces together.", "The slab's two sides differ, so its energy and stress are their means, and any pair of numbers is in the order of the terminations.", "The slab is bare and stoichiometric. A learned potential (PET-OMat, with Tb for Gd) chose its cut.", "The remaining notes are on the crystal's structure and ground state.", "The gap in r²SCAN is typically 20 to 30% too narrow, by our tests.", "r²SCAN can choose the wrong magnetic order, or give one to a crystal that really has none."], "caution": "Some of these results are doubtful; see the notes after them.", "structure": {"cell": {"a": 8.077, "b": 15.998, "c": 3.552, "beta": 101.28}, "sites": [["Ca", "4b", 0, 0.1127, 0], ["Ca", "4b", 0.1227, 0.3175, 0.3293], ["Gd", "2a", 0.3592, 0, 0.6728], ["B", "2a", 0.7341, 0, 0.3733], ["B", "4b", 0.3093, 0.1944, 0.7549], ["O", "2a", 0.1855, 0, 0.0924], ["O", "2a", 0.5599, 0, 0.2765], ["O", "4b", 0.1521, 0.1718, 0.5572], ["O", "4b", 0.3201, 0.4253, 0.4214], ["O", "4b", 0.3279, 0.269, 0.9502], ["O", "4b", 0.4472, 0.1429, 0.7527]], "relaxed_in": "r²SCAN", "starting_structure": "a measured one from the Crystallography Open Database", "slab": {"atoms": 108, "thickness_A": 20.2, "surface_cell": {"a": 8.16, "b": 8.96, "gamma": 65.9}}}, "values": {"mean_surface_energy_J_per_m2": null, "ionisation_energy_eV": null, "electron_affinity_eV": null}, "ground_state": {"method": "r²SCAN", "program": "dft", "energy_above_hull_meV_per_atom": 0, "magnetic_order": "antiferromagnetic"}, "notes_on_the_results": {"notes": ["As cut, the slab has an electric field inside, from a polar cut or from charge that passes between its sides, and it wasn't relaxed. Another termination of this face needn't have one. Such a field tilts a slab's levels, and makes its energy depend on its thickness. So its figures are unreliable, and none is given as a value."], "on_the_method": {"known_error": "None applies, since it gives no value."}}, "run_times": {"this_property": ["The learned potential PET-OMat, first guess at the structure, which DFT may not use (36 atoms): 14 s on 4 vCPUs (AMD EPYC).", "The learned potential PET-OMat, screening and relaxations of candidate slabs, 10 runs: from 6 s (at most 96 atoms) to 8.7 min (at most 200 atoms, 8 faces) on 16 vCPUs, summing to 28 min.", "r²SCAN single point, 23 runs (spin-polarised): from 18 s (36 atoms, 36 k-points) to 33 min (108 atoms, 49 k-points, cell with vacuum) on 16 vCPUs, summing to 3.8 h.", "r²SCAN single point, 5 runs (spin-polarised, cell with vacuum): from 6.5 min (108 atoms, 49 k-points) to 24 min (180 atoms, 28 k-points) on 32 vCPUs (AMD EPYC), summing to 75 min.", "r²SCAN single point with band energies, 2 runs (36 atoms, bands at 1 k-point, spin-polarised): 26 s (12 k-points) and 30 s (3×3×3 k-mesh) on 16 vCPUs (Intel Xeon).", "HSE06 single point with band energies (36 atoms, 12 k-points, bands at 2 k-points, spin-polarised): 1.9 min on 16 vCPUs (Intel Xeon).", "Together these used 108 vCPU-hours.", "These runs were for 9 cuts of its faces together."]}}